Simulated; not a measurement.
{"formula": "Cu2Mo3Se4", "space_group": "P-1", "property": "Bader charges", "method": {"name": "r²SCAN, with Bader's analysis of the density", "program": "our DFT code", "known_error": "In our tests on over 100 crystals, our DFT code's and VASP's mean charges of an element differed by 0.01 e in the median, and by about 0.3 e at most, in perchlorates, where our DFT code's match a calculation with all the electrons."}, "notes": ["Sites are numbered by element in the order of the structure's list, and are given only where an element's atoms differ by 0.05 e or more.", "A Bader charge is not an oxidation state: in a salt it's usually smaller, and in an alloy it also counts how the atoms share the space.", "Our own script averages the atoms' charges, and gives any maximum of the density on a bond between two like atoms of a non-metal or metalloid to those atoms.", "Electrons between the atoms, as in an electride, count as an atom's unless the density has a maximum there."], "caution": "The crystal's structure or ground state is in some doubt; see the notes after the results.", "values": {"mean_charges_e": {"Cu": 0.22, "Mo": 0.79, "Se": -0.7}, "charges_of_unlike_sites_e": {"Mo1": 0.72, "Mo2": 0.83, "Mo3": 0.82, "Se1": -0.67, "Se2": -0.73, "Se3": -0.74, "Se4": -0.67}, "mean_basin_volumes_Å3": {"Cu": 14.8, "Mo": 13.9, "Se": 26.3}}, "structure": {"cell": {"a": 6.889, "b": 6.913, "c": 7.975, "alpha": 74.23, "beta": 75.21, "gamma": 85.88}, "sites": [["Cu", "2i", 0.1336, 0.2322, 0.4192], ["Cu", "2i", 0.2315, 0.8656, 0.4823], ["Mo", "2i", -0.0002, 0.0007, 0.7652], ["Mo", "2i", 0.0761, 0.7251, 0.0441], ["Mo", "2i", 0.2732, 0.0747, 0.9202], ["Se", "2i", 0.1904, 0.3491, 0.6546], ["Se", "2i", 0.2045, 0.338, 0.1024], ["Se", "2i", 0.34, 0.7939, 0.1997], ["Se", "2i", 0.3465, 0.8058, 0.7453]], "relaxed_in": "r²SCAN", "starting_structure": "a measured one from the Crystallography Open Database"}, "ground_state": {"method": "r²SCAN", "program": "our DFT code", "energy_above_hull_meV_per_atom": 36, "magnetic_order": "none"}, "notes_on_the_results": {"notes": ["The remaining notes are on the crystal's structure and ground state.", "The crystal's relaxation moved far from the starting structure.", "Its volume ends 7% larger than in the measured structure from which it began, which is beyond the usual error."]}, "run_times": {"this_property": ["Our DFT code, r²SCAN single point with Bader charges (18 atoms, 245 k-points): 58 s on 16 vCPUs (AMD EPYC)."]}}